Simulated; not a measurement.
{"formula": "Y4RhAl", "space_group": "F-43m", "property": "surface energy and work function", "of": {"face": "(1 0 0)", "terminations": ["4 Y, with Y at 0.78 Å beneath it as cut", "Y, with 2 Y at 0.60 Å beneath it as cut"]}, "method": {"name": "r²SCAN on a slab", "program": "dft", "known_error": "In our r²SCAN tests, work functions were 0.2 eV too low on average and up to 0.7 (37 faces of 16 crystals), and five elements' mean surface energies within 21% of measurement; compounds' are untested."}, "notes": ["The surface stress is rough: in our test on one face of a metal, it went from 0.8 to 1.9 N/m with the mesh and the thickness.", "The slab's two sides differ, so its energy and stress are their means, and any pair of numbers is in the order of the terminations.", "The slab is bare and stoichiometric. A learned potential (PET-OMat) chose its cut and starting positions, from which r²SCAN relaxed it, with its middle held. A reconstruction may have been missed, and no other thickness was tried."], "structure": {"cell": {"a": 13.52}, "sites": [["Y", "16e", 0.1015, 0.1015, 0.1015], ["Y", "24f", 0.3126, 0, 0], ["Y", "24g", 0.5574, 0.25, 0.25], ["Rh", "16e", 0.8921, 0.8921, 0.8921], ["Al", "16e", 0.3275, 0.3275, 0.3275]], "relaxed_in": "r²SCAN", "starting_structure": "a calculated one from the Materials Cloud three-dimensional crystals database, as copied in the data set Massive Atomic Diversity", "slab": {"atoms": 48, "thickness_A": 13.5, "surface_cell": {"a": 9.56, "b": 9.56, "gamma": 90.0}}}, "values": {"mean_surface_energy_J_per_m2": 1.3, "work_function_eV": [2.9, 2.87], "mean_tensile_surface_stress_averaged_over_directions_N_per_m": 1.6, "outer_atoms_move_out_from_slab_middle_A": [{"Y": -0.03}, {"Y": -0.25}]}, "ground_state": {"method": "r²SCAN", "program": "dft", "energy_above_hull_meV_per_atom": 0, "magnetic_order": "none"}, "notes_on_the_results": {"notes": ["The cut breaks 21.9 Y–Y (3.45 to 3.58 Å), 8.8 Y–Al (3.31 to 3.44 Å) and 8.8 Y–Rh (2.83 to 3.45 Å) bonds per nm², for the two new faces together.", "Another cut of this face gives 1.27 J/m², as the mean of its two sides."]}, "run_times": {"this_property": ["The learned potential PET-OMat, first guess at the structure, which DFT may not use (24 atoms): 11 s on 4 vCPUs (Intel Xeon).", "The learned potential PET-OMat, screening and relaxations of candidate slabs, 4 runs: from 70 s (at most 112 atoms, 1 face) to 3.5 min (at most 112 atoms, 8 faces) on 16 vCPUs (AMD EPYC), summing to 8.1 min.", "r²SCAN relaxation in a fixed cell, 6 runs (cell with vacuum): from 37 s (48 atoms, 16 k-points, 5 steps) to 3.6 min (72 atoms, 12 k-points, 7 steps) on 16 vCPUs (AMD EPYC), summing to 11 min.", "r²SCAN single point, 9 runs: from 48 s (48 atoms, 36 k-points, cell with vacuum) to 3.4 min (72 atoms, 24 k-points, cell with vacuum) on 16 vCPUs (AMD EPYC), summing to 14 min.", "Together these used 9.0 vCPU-hours.", "These runs were for 6 cuts of its faces together."]}}